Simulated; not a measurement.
{"formula": "MgGeN2", "space_group": "I-42d", "property": "large polarons", "method": {"name": "r²SCAN, by Fröhlich's model and Feynman's solution of it, from the band masses, the Born charges and the vibrations at Γ", "program": "dft", "known_error": "In our tests on six simple semiconductors and halides, the electrons' coupling lay within 20% of the value that follows from measurements in five (listed by Devreese, arXiv:cond-mat/0004497) and was half of it in CuCl (whose measured phonon we took from memory), and holes, edges of d or f bands and compounds of Pb, Bi or Po weren't tested."}, "notes": ["Masses are in electron masses, at the polar phonons' energy from each band edge, and α is the Fröhlich coupling. The model leaves out short-range forces, which can trap a carrier whatever its α.", "The remaining notes are on the crystal's structure and ground state.", "The gap in r²SCAN is typically 20 to 30% too narrow, by our tests."], "values": {"electron_frohlich_coupling": 0.592, "electron_polaron_binding_meV": 56, "electron_polaron_mass_m_e": 0.29, "hole_frohlich_coupling": 1.37, "hole_polaron_binding_meV": 132, "hole_polaron_mass_m_e": 1.7, "mean_longitudinal_polar_phonon_meV": 94}, "structure": {"cell": {"a": 4.681, "c": 8.559}, "sites": [["Mg", "4a", 0, 0, 0], ["Ge", "4b", 0, 0, 0.5], ["N", "8d", 0.2889, 0.25, 0.125]], "relaxed_in": "r²SCAN", "starting_structure": "a calculated one from the Alexandria database"}, "ground_state": {"method": "r²SCAN", "program": "dft", "energy_above_hull_meV_per_atom": 27, "magnetic_order": "none"}, "notes_on_the_results": {"notes": ["ε∞ is 4.72 and ε₀ is 8.73, and 1/ε∞ − 1/ε₀, as a mean over directions, is 0.0971. The longitudinal polar modes that screen most lie between 78 and 101 meV.", "Electrons, at Γ: the conductivity mass is 0.26, and α uses ⟨√m⟩² = 0.26. Summed over the polar modes, α is 0.59, and with a mean phonon of 94 meV the length √(ħ/2mω) is 12.6 Å. The polaron is bound by 56.0 meV, and its mass is 0.29.", "Holes, at Γ: the conductivity mass is 1.3, and α uses ⟨√m⟩² = 1.4. Summed over the polar modes, α is 1.37, and with a mean phonon of 94 meV the length √(ħ/2mω) is 5.4 Å. That is only a few atomic spacings, so the model's values are rough. The polaron is bound by 132 meV, and its mass is 1.7. By direction and band, the masses run from about 0.28 to 3.4 or more, so one mass stands for them only roughly. Many carriers would lie further from the edge than the band was followed, so the conductivity mass and the polaron's mass are rough.", "Each band within 0.12 eV of an edge is calculated out to 0.4 Å⁻¹ from it, and interpolated smoothly between the calculated directions. The conductivity mass is from the carriers' mean squared speed in those bands, by Boltzmann's weights. Their kT is set to two fifths of the phonons' energy, so that a parabolic band's current would be carried at that energy.", "For the coupling and the range of masses, a band is taken as a parabola in each direction, which understates α and the polaron's mass where it flattens further out. Where it doesn't reach the phonons' energy, the parabola is fitted where it comes nearest to that, and is rough. In the coupling, a split-off band counts by its Boltzmann factor at 300 K, or is left out if it's over 0.04 eV away and flat in some direction. A polaron's mass is the conductivity mass times the factor that Feynman's whole solution gives for the ellipsoid that best fits its band.", "The remaining notes are on the crystal's structure and ground state.", "The crystal lies 27 meV per atom above another structure of this formula, one from the Materials Project in space group Pna2_1."]}, "run_times": {"this_property": ["r²SCAN DFPT Γ-point phonons, permittivity and Born charges with their ground state (8 atoms, 5×5×5 k-mesh, further k-points of its own for the field's response): 35 s on 4 vCPUs (AMD EPYC).", "r²SCAN single point with band energies (8 atoms, 5×5×5 k-mesh, bands at 49 k-points): 7 s on 4 vCPUs (AMD EPYC).", "r²SCAN single point with band energies (8 atoms, 5×5×5 k-mesh, bands at 169 k-points): 14 s on 4 vCPUs (Intel Xeon).", "Together these used 3.7 vCPU-minutes."]}}